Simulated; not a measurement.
{"formula": "PrRu2P2", "space_group": "I4/mmm", "property": "Raman spectrum", "method": {"name": "harmonic modes at Γ, from force constants by perturbation theory in r²SCAN", "program": "Our DFT code, with our own scripts for the modes and their symmetries", "known_error": "In our tests on 8 metals, half of 23 measured Raman lines were met within 2.1%, but three were 13 to 15% off."}, "notes": ["Only a few kinds of bond are examined in naming a mode's motion, so it may also stretch others.", "The lines' areas aren't calculated.", "The k-points can move a metal's low modes far: in our tests a denser mesh raised one by half in one metal, and made a large imaginary one real in another.", "Our tests of these vibrations against measurement had no crystal with a partly filled 4f shell in the core.", "The remaining notes are on the crystal's structure and ground state.", "Pr is calculated as trivalent, with its 4f electrons held in the core, so their moment and levels are left out. Its PAW file is pslibrary's, regenerated with an added f projector that was set by agreement with VASP."], "caution": "Some of these results are doubtful; see the notes after them.", "structure": {"cell": {"a": 4.025, "c": 10.658}, "sites": [["Pr", "2a", 0, 0, 0], ["Ru", "4d", 0, 0.5, 0.25], ["P", "4e", 0, 0, 0.3582]], "relaxed_in": "r²SCAN", "starting_structure": "a calculated one from the Materials Project"}, "values": {"lines_allowed_by_symmetry": 4, "strongest_line_cm-1": null, "strongest_line_percent_of_area": null, "strongest_line_efficiency_1e-9_per_cm_per_sr": null, "total_efficiency_1e-9_per_cm_per_sr": null, "lines": [{"frequency_cm-1": 160, "symmetry": "B1g", "kinetic_energy_and_motion": "Ru 100%"}, {"frequency_cm-1": 221, "symmetry": "Eg", "kinetic_energy_and_motion": "Ru 65%, P 35%"}, {"frequency_cm-1": 361, "symmetry": "Eg", "kinetic_energy_and_motion": "P 65%, Ru 35%; stretches Ru–P"}, {"frequency_cm-1": 395, "symmetry": "A1g", "kinetic_energy_and_motion": "P 100%"}], "optical_modes_by_where_symmetry_allows_them": {"Raman": "A1g + B1g + 2Eg", "infrared": "2A2u + 2Eu"}}, "ground_state": {"method": "r²SCAN", "program": "our DFT code", "energy_above_hull_meV_per_atom": 0, "magnetic_order_without_4f_moments": "none"}, "notes_on_the_results": {"notes": ["In r²SCAN the crystal has no gap, so any laser would be in resonance.", "A separate calculation of its harmonic spectrum, by frozen waves, found no imaginary mode at its own wavevectors."]}, "run_times": {"this_property": ["Our DFT code, r²SCAN DFPT Γ-point phonons with their ground state (5 atoms, 972 k-points): 1.8 min on 16 vCPUs (Intel Xeon)."]}}